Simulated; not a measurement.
{"formula": "C10H10N2", "space_group": "P2_1", "property": "relaxed structure and formation energy", "method": {"name": "r²SCAN+rVV10", "program": "dft", "known_error": "On molecular and organic crystals with hydrogen in our tests, none with a Hubbard U, it put 14 formation energies 0.1 eV per atom below their measured enthalpies, and made volumes 5% too small, on average. Its competing phases and elements may have used any of our builds. Put on one zero, their energies agreed within 0.13 meV per atom in nine of ten, but about one magnetic run in fifty ended in another state."}, "notes": ["The hull is built from a list of measured and predicted phases of these elements, in the same method. Most of those were relaxed by a learned potential and then loosely by DFT, which in a few left the potential's cell as it was.", "The formation energy leaves out zero-point energy, which matters with so much hydrogen.", "The cohesive energy is relative to free atoms, and not to free molecules.", "An organic compound can lie far above the hull and still keep, since its bonds change only over high barriers.", "The groups are judged by their atoms' distances, and leave out bonds to metals.", "A label such as C1 counts that element's sites, in the structure's order.", "The formation energy is relative to graphite, H₂ molecules and N₂ molecules.", "Our list of phases has no other structure of this formula, so none was compared.", "In a crystal of molecules, the gap in r²SCAN+rVV10 was typically 35 to 45% narrower than by G₀W₀ in our tests."], "structure": {"cell": {"a": 5.416, "b": 8.501, "c": 8.684, "beta": 90.81}, "sites": [["C", "2a", 0.0208, 0, 0.4912], ["C", "2a", 0.05, 0.5423, 0.2359], ["C", "2a", 0.0947, 0.0691, 0.6328], ["C", "2a", 0.1383, 0.9628, 0.202], ["C", "2a", 0.164, 0.0227, 0.3644], ["C", "2a", 0.312, 0.1586, 0.6426], ["C", "2a", 0.3145, 0.0714, 0.115], ["C", "2a", 0.3322, 0.7436, 0.802], ["C", "2a", 0.3812, 0.1145, 0.3745], ["C", "2a", 0.4561, 0.1834, 0.5141], ["H", "2a", 0.0496, 0.4662, 0.8442], ["H", "2a", 0.1473, 0.4309, 0.5151], ["H", "2a", 0.2022, 0.8405, 0.196], ["H", "2a", 0.1826, 0.7453, 0.7167], ["H", "2a", 0.2166, 0.1753, 0.0697], ["H", "2a", 0.2538, 0.7182, 0.9143], ["H", "2a", 0.3663, 0.2101, 0.7522], ["H", "2a", 0.4112, 0.0145, 0.021], ["H", "2a", 0.3792, 0.7554, 0.4779], ["H", "2a", 0.421, 0.8595, 0.8049], ["N", "2a", 0.1714, 0.5168, 0.1295], ["N", "2a", 0.4927, 0.1216, 0.2348]], "relaxed_in": "r²SCAN+rVV10", "before_relaxation": {"source": "a measured one from the Crystallography Open Database", "space_group": "P2_1", "cell": {"a": 5.54, "b": 8.772, "c": 8.789, "beta": 90.68}, "sites": [["C", "2a", 0.0295, 0, 0.4892], ["C", "2a", 0.0486, 0.5425, 0.24], ["C", "2a", 0.096, 0.0674, 0.6282], ["C", "2a", 0.1508, 0.9623, 0.204], ["C", "2a", 0.1706, 0.0221, 0.365], ["C", "2a", 0.3043, 0.1567, 0.6385], ["C", "2a", 0.3228, 0.0675, 0.1193], ["C", "2a", 0.34, 0.7399, 0.7981], ["C", "2a", 0.38, 0.1117, 0.3753], ["C", "2a", 0.4471, 0.1802, 0.5127], ["H", "2a", 0.0163, 0.4712, 0.8363], ["H", "2a", 0.1124, 0.4395, 0.5184], ["H", "2a", 0.2033, 0.8546, 0.1978], ["H", "2a", 0.2122, 0.7451, 0.7202], ["H", "2a", 0.2354, 0.1556, 0.075], ["H", "2a", 0.2679, 0.7211, 0.8976], ["H", "2a", 0.3484, 0.2018, 0.7331], ["H", "2a", 0.4061, 0.0121, 0.0369], ["H", "2a", 0.412, 0.7417, 0.4803], ["H", "2a", 0.4284, 0.8366, 0.8007], ["N", "2a", 0.1671, 0.5212, 0.1355], ["N", "2a", 0.4951, 0.1169, 0.2379]]}}, "values": {"formation_energy_eV_per_atom": -0.004, "energy_above_hull_meV_per_atom": 187, "cohesive_energy_eV_per_atom": 5.01, "band_gap_eV": 3.06, "gap_is_direct": false, "least_direct_gap_eV": 3.07, "density_g_per_cm3": 1.31, "volume_Å3_per_atom": 9.09, "magnetic_order": "none", "covalent_groups_of_non_metals_per_formula_unit": {"C10H10N2": 1}, "dimensions_of_bonding": 0, "is_polar": true, "nearest_neighbours_Å": {"C–H": 1.08, "C–N": 1.16, "C–C": 1.37}, "neighbours": {"C1, C6 and C10": "1 H at 1.08 Å and 2 C at 1.37 to 1.42 Å (C–C–C 118 to 121°)", "C2": "1 N at 1.16 Å and 1 C at 1.41 Å (N–C–C 178°)", "C3 and C5": "3 C at 1.37 to 1.50 Å", "C4": "2 H at 1.09 and 1.10 Å (108° apart) and 2 C at 1.50 and 1.53 Å (C–C–C 102°)", "C7": "2 H at 1.09 and 1.10 Å (109° apart), 1 N at 1.47 Å and 1 C at 1.53 Å (N–C–C 103°)", "C8": "3 H (2 at 1.09 and 1 at 1.10 Å) and 1 N at 1.44 Å", "C9": "1 N at 1.36 Å and 2 C at 1.40 and 1.41 Å", "H1, H2, H3, H4, H5, H6, H7, H8, H9 and H10": "1 C at 1.08 to 1.10 Å", "N1": "1 C at 1.16 Å", "N2": "3 C (1 at 1.36, 1 at 1.44 and 1 at 1.47 Å)"}, "lowest_mixture_of_other_formulas": [{"formula": "C", "share_of_atoms": 0.409}, {"formula": "NH3", "space_group": "P2_13", "share_of_atoms": 0.364, "formation_energy_eV_per_atom": -0.365, "structure_is_from": "the Materials Project"}, {"formula": "CH4", "space_group": "I-43m", "share_of_atoms": 0.227, "formation_energy_eV_per_atom": -0.258, "structure_is_from": "the Materials Project"}], "energy_above_that_mixture_meV_per_atom": 187}, "measured": ["Measured at 200 K: a = 5.540 Å, b = 8.772 Å, c = 8.789 Å and β = 90.68° (Journal of the American Chemical Society, 2010; COD 4102501). The relaxed volume is 6.4% smaller. In the measured cell, the relaxed fractional coordinates put every atom but H within 0.08 Å of its measured place, and every H within 0.22 Å. A measured place of H is often rough, above all where it was found with X-rays, which hardly see H and put it too near the atom that it is bonded to.", "Measured: volume 9.71 Å³/atom (200 K, diffraction)."], "notes_on_the_results": {"notes": ["DFT reaches this structure both by itself and after a learned potential has taken the relaxation's first steps. No distortion of lower symmetry was looked for, except any that an order of spins or orbitals brings, so the crystal may be unstable against one.", "Its volume ends 6% smaller than in the measured structure from which it began. The calculation leaves out thermal and zero-point expansion.", "The strongest bonds, judged by their lengths, form separate C₁₀H₁₀N₂ groups, and the shortest contact between those is H–H at 2.29 Å. Between atoms other than H it is C–C at 3.29 Å.", "No moments survive from a start with parallel spins.", "The band gap is indirect, from the zone-boundary point k = (0, 0, 0.5) to Γ. The least direct gap lies at a point near k = (0.04, 0.04, 0.29). Here k is in the reciprocal axes of the conventional cell."]}, "run_times": {"relaxation_and_ground_state": ["The learned potential PET-MAD, first guess at the structure, which DFT may not use (44 atoms): 24 s on 4 vCPUs (AMD EPYC).", "r²SCAN+rVV10 single point, 2 runs (44 atoms, 24 k-points, spin-polarised): 13 to 16 s each on 16 vCPUs (Intel Xeon).", "r²SCAN+rVV10 relaxation, 3 runs (44 atoms): from 24 s (90 k-points, 2 steps) to 32 s (24 k-points, 14 steps) on 16 vCPUs (Intel Xeon), summing to 85 s.", "r²SCAN+rVV10 single point with band energies, 2 runs (44 atoms, 24 k-points): 18 s (bands at 47 k-points) and 20 s (bands at 27 k-points) on 16 vCPUs (Intel Xeon).", "Together these used 42 vCPU-minutes."]}}